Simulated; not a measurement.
{"formula": "BaZn(CO3)F2", "space_group": "P6_3/m", "property": "point defect", "of": {"defect": "Li on Zn's site"}, "method": {"name": "r²SCAN supercell at one k-point, searched from several starting structures in PBEsol, relaxed in VASP, given its energies by single points in our DFT code, corrected for its size, and set against HSE06's band edges", "program": "VASP 6.6.1 for the supercells' structures, with our DFT code for their energies, our DFT code for the band edges and the permittivity, and pydefect 0.10.1 for the correction", "known_error": "Twenty-four acceptors' levels were 0.26 eV from measured ones on average, and mostly too deep, and localised holes were up to 0.8 eV too deep; formation energies were 0.5 eV off for Schottky and Frenkel pairs, nearly all in halides, and a like calculation of neutral oxygen vacancies was 0.8 eV off. All those tests but the oxygen vacancies' had VASP's energies for the supercells, and not our DFT code's. The cells weren't relaxed again in our DFT code, which would usually change the energies only slightly. A capture's relaxation and emission peak are more sensitive to that."}, "notes": ["Charges from +1 to −1 were calculated, in a supercell of 64 atoms whose images lie 9.7 Å apart. There, at one mean-value k-point, away from Γ, VASP relaxed eight defect structures with PBEsol, and then, with r²SCAN, the best at each charge that the defect held. A relaxation stops, often at its first step in the second functional, once it is predicted to gain under 4 meV more in the first or 8 meV in the second, and that gain is counted. One that runs out of steps may have up to 50 meV left. The size correction (after Kumagai and Oba) uses a static permittivity of 7.8 to 11.6 by axis.", "The remaining notes are on the crystal's structure and ground state.", "The gap in r²SCAN is typically 20 to 30% too narrow, by our tests."], "caution": "Some of these results are doubtful; see the notes after them.", "values": {"host_band_gap_eV": 7.14, "stable_charges": [0, -1], "further_charges_may_be_stable": true, "transition_levels": [{"charges": "0/-1", "above_valence_band_eV": 1.77, "below_conduction_band_eV": 5.38, "kind": "hole localised at the defect"}], "formation_energy_with_fermi_level_at_valence_band_top_eV": {"0": 1.28, "-1": 3.05}, "formation_energy_with_fermi_level_in_mid_gap_eV": -0.52, "growth_for_these_energies": {"favours_the_defect": "most", "chemical_potentials_from_elements_at_0_K_eV": {"Li": -3.55, "Zn": -2.76}, "in_equilibrium_with": ["O₂ gas at 1000 K and 1 bar", "solid CO₂ from the Materials Project", "solid LiF from the Materials Project", "solid BaCO₃ from the Materials Project", "solid LiBaF₃ from the Materials Project"]}, "unpaired_electrons": {"0": 1, "-1": 0}, "capture_of_a_carrier": {"charge_before": 0, "captures": "electron", "zero_phonon_line_eV": 5.38, "relaxation_energy_eV": 1.6, "mean_phonon_energy_meV": 85, "huang_rhys_factor": 18.7, "classical_barrier_to_nonradiative_capture_eV": 2.24, "emission_peak_if_radiative_eV": 3.78, "emission_width_at_300_K_eV": 0.9}}, "structure": {"cell": {"a": 4.853, "c": 9.812}, "sites": [["Ba", "2b", 0, 0, 0], ["Zn", "2c", "1/3", "2/3", 0.25], ["C", "2d", "2/3", "1/3", 0.25], ["O", "6h", 0.3777, 0.1036, 0.25], ["F", "4f", "1/3", "2/3", 0.0456]], "relaxed_in": "r²SCAN", "starting_structure": "a measured one from the Crystallography Open Database"}, "ground_state": {"method": "r²SCAN", "program": "our DFT code", "energy_above_hull_meV_per_atom": 0, "magnetic_order": "none"}, "notes_on_the_results": {"notes": ["Aligned by the mean electrostatic potential, HSE06's valence-band top lies 0.99 eV below r²SCAN's, and its conduction-band bottom 0.40 eV above r²SCAN's, whose gap is 5.76 eV with the supercell's settings. Unless it is said below, a deep level stays put while those edges move, so its depth changes by that edge's shift.", "The formation energies and levels are from single points in our DFT code with r²SCAN, at the same k-point, on the structures that VASP relaxed: the perfect cell's and the defect's at charges of +1, 0 and −1, and also as the trapped hole distorts it. The elements' energies are our DFT code's too, as the chemical potentials are. The structures, the spins, the orbitals that decide which states count and the relaxation that follows a capture are VASP's. So are r²SCAN's own gap and band edges above, and the energy by which the perfect crystal traps a carrier, which therefore compares only roughly with the energies here.", "At the level (0/−1) the hole is localised on and around one O (one with 2 Ba, 1 C and 1 Li neighbours). Its energy is taken from the orbital that it empties, in the distorted cell with that orbital filled, since r²SCAN would spread it out, and moves with the valence-band top from r²SCAN to HSE06. It isn't known whether the defect can turn positive, since no starting structure put a second hole into the first one's distortion.", "At a charge of −1, it has 2 F at 2.01 Å and 3 O at 2.04 Å, where Zn had 2 F at 2.01 Å and 3 O at 2.02 Å. At a charge of 0 the defect has the localised hole. 57% of its orbital is on one O, with 34% in all on two more O nearby. The first O's bond to C, of 1.27 Å, lengthens by 0.02 Å, its bond to Li, of 2.04 Å, lengthens by 0.34 Å, and its 2 bonds to Ba, of 2.88 Å, lengthen by 0.11 Å.", "At a charge of 0 the defect can capture an electron from the conduction-band bottom, which frees 5.38 eV. The atoms then move, by 3.4 amu^½ Å in mass-weighted distance, and give 1.60 eV to phonons, so the emission peaks at 3.78 eV. Of that relaxation, 0.62 eV is the correction for the cell's size, mostly for the ions' polarisation beyond it. The motion and its forces are only those within the cell. By the forces that set off that motion, the phonons' mean energy is 85 meV, and so the Huang–Rhys factor is 19. That makes the band 0.87 eV wide at half its height in the cold, and 0.90 eV at 300 K. The two states' parabolas cross 2.2 eV up, which is the classical barrier to capture without light. Any error in HSE06's gap passes into these energies. Stiff modes rule the phonons' mean energy, so the Huang–Rhys factor is a lower bound. The electron is taken from its band's edge, though by this method it first traps itself in this crystal, by 1.49 eV, which would lower the zero-phonon line by as much. In our tests in GaN, this method's emission peaks were 0.15 to 0.9 eV too low.", "By this method a hole also traps itself in the perfect crystal, by 1.04 eV, so no more than the rest of its depth binds it to the defect.", "F₂ and O₂ are taken as no richer than at 1000 K and 1 bar, and all else is at 0 K. With the Fermi level less than 4.10 eV below the conduction-band bottom its energy is below zero, so it would form until it had pushed the Fermi level back.", "Only the nearest neighbours are listed, so longer bonds may be left out. HSE06 often makes so wide a gap too narrow, by a few tenths of an eV or, in the widest, by over 2 eV, so levels may lie further from one edge or both than is given, and one just inside the true gap may be missed. The edges' error also passes into the formation energies of charged states, and of those with a shallow or localised carrier."]}, "run_times": {"this_property": ["Our DFT code, r²SCAN single point, 6 runs: from 8 s (16 atoms, 75 k-points) to 75 s (64 atoms, 1 k-point, spin-polarised) on 4 vCPUs, summing to 3.9 min.", "Our DFT code, HSE06 single point with band energies (16 atoms, 32 k-points, bands at 1 k-point): 26 s on 16 vCPUs (AMD EPYC).", "Our DFT code, r²SCAN single point with band energies, 2 runs (16 atoms, 108 k-points): 12 s (bands at 4 k-points) and 23 s (bands at 14 k-points) on 4 vCPUs.", "Our DFT code, r²SCAN DFPT Γ-point phonons, permittivity and Born charges with their ground state (16 atoms, 75 k-points, further k-points of its own for the field's response): 21 s on 16 vCPUs (AMD EPYC).", "pydefect, finite-size charge corrections, 14 runs: 2 to 3 s each on 4 vCPUs, summing to 35 s.", "Its runs, timed or not, include those on the perfect crystal, and any on an element, but not those behind its hull of competing phases."]}}